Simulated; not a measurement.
{"material": "amorphous SiO₂/largely crystalline HfO₂ with an oxide layer of 50% La and 50% Nb", "family": "dipole layers between amorphous silica and largely crystalline hafnia", "design": {"dopant": "La", "codopant": "Nb", "share": 50}, "added_cations_1e14_per_cm2": {"La": 3.63, "Nb": 3.63}, "method": "Learned potentials made this structure. NEP89 quenched the two films, and PET-MAD relaxed them, and then, with every mass set to 25 u, melted the middle of the stack at 5000 K, held it at 3200 K for 4.5 ps, cooled it to 1400 K in 9 ps and then to 100 K, and relaxed it. r²SCAN at 500 eV (PAW, Γ point, dipole correction) then relaxed it for up to 12 steps, towards 0.12 eV/Å. Atoms tagged 0 stayed where the potentials put them, and those tagged 2 moved as one body. The undoped stacks' and crystalline oxides' values were calculated beforehand in the DFT code, with the same PAW files. A threshold shift is the vacuum step of a blank, which is the same stack with a layer of HfO₂, less this stack's.", "check_against_measurements": "This method missed its check: for six elements, differences between mean shifts were 0.32 V off, where 0.25 was allowed and predicting no change gives 0.44. That supports a large change's direction, and not its size. The other quantities are unchecked. No measured shift was compared for Nb.", "limits": "There is no silicon channel, gate metal or fixed charge, and the layer was put at the interface by hand. The potentials have no explicit long-range electrostatics. PET-MAD's energies favour large dipoles more than r²SCAN's do, so it probably exaggerates differences between layers. The slab's free faces can set its gap. The melt's height is fixed by an assumed volume for each oxide, which the added thickness mostly repeats.", "note": "This is one small glass. Its step scatters from glass to glass by 0.6 to 1.2 V, depending on the layer, so only the mean of many is a prediction. A state's shares are as the DFT code divides it among the atoms, and another division would give other shares.", "zero_of_the_shifts": "The blank only adds HfO₂ to HfO₂, which should shift nothing, yet its vacuum step lies 0.26 ± 0.05 V from that of the stack with no layer, for an unknown cause. So the zero of these shifts is unsure by about that much, and those from the blank were mostly more negative than the measured ones.", "threshold_shift_of_all_cells_V": {"mean": -0.347, "standard_error": 0.067, "cells": 127, "mean_from_the_stack_with_no_layer": -0.077}, "r2SCAN": {"vacuum_step_hafnia_less_silica_eV": -2.871, "slab_gap_eV": 2.624, "highest_filled_state_shares": {"O": 0.95, "Si": 0.04, "Hf": 0.0, "La": 0.01, "Nb": 0.0}, "lowest_empty_state_shares": {"O": 0.32, "Si": 0.0, "Hf": 0.11, "La": 0.0, "Nb": 0.57}, "threshold_shift_V": 0.868, "largest_force_left_eV_per_angstrom": 0.345, "dopants": {"La": {"effective_coordination_number": 5.81, "oxygen_bond_angstrom": 2.444, "share_of_its_oxygens_on_Si": 0.55, "share_of_its_oxygens_on_Hf": 0.32}, "Nb": {"effective_coordination_number": 4.18, "oxygen_bond_angstrom": 1.885, "share_of_its_oxygens_on_Si": 0.25, "share_of_its_oxygens_on_Hf": 0.6}}, "Si_O_Si_bridges": 41, "oxygens_on_one_Si": 14, "O_O_bonds": 0}, "structure_from_the_learned_potentials": {"cell_angstrom": [10.5, 10.5, 31.0], "elements": "O O Si O Si Si Si O O O O Si O O O O O O O Si O Si O Si O Si Si O O Si O Si O O O O O Si O O Si O Si Si O O Si O O O O Si Si O O O Si O Si O O O O O O O O Si O Si Si O Hf O O Hf O Hf O O Hf O Hf O O O O O Hf Hf O O Hf O O O O Hf O O Hf O O O O O O O Hf Hf O O O O Hf O Hf O Hf Hf O O Hf Hf Hf O O Hf O O Hf O Hf O O O O Hf O Hf O O O O O La O O O Nb La O O O La O O La O O Nb O Nb Nb O O O O", "tags": "011100011011011010010101011011011011110001000101111110110001100010011101221111111222212112211211212112111122122121222221122211212222211122112121111111111111111111111111", "positions_angstrom": [[1.367, 3.552, 9.53], [1.472, 5.709, 11.255], [6.885, 4.797, 10.06], [3.608, 4.483, 13.132], [2.68, 0.043, 7.735], [1.785, 3.06, 8.034], [7.221, 2.867, 6.419], [6.636, 9.0, 19.68], [8.948, 9.958, 11.268], [1.906, 1.447, 7.967], [7.295, 7.965, 11.469], [3.605, 8.063, 12.773], [5.672, 4.278, 9.122], [3.85, 9.544, 13.331], [4.569, 6.913, 13.523], [3.459, 10.0, 9.081], [1.97, 3.372, 14.712], [0.466, 3.497, 7.109], [2.461, 7.602, 9.06], [3.962, 0.52, 14.007], [6.526, 1.433, 6.018], [6.086, 8.194, 15.821], [8.234, 2.994, 7.771], [7.442, 9.476, 11.049], [9.153, 5.465, 7.041], [4.25, 5.444, 14.242], [6.761, 10.323, 13.679], [6.089, 9.77, 7.252], [6.51, 10.354, 12.075], [7.586, 9.155, 18.308], [8.081, 5.749, 9.359], [10.405, 9.33, 11.357], [9.902, 4.213, 11.094], [5.876, 3.805, 6.632], [10.26, 1.737, 14.448], [10.391, 7.799, 11.892], [6.246, 5.531, 11.323], [0.988, 4.181, 10.956], [10.291, 7.312, 8.354], [7.688, 7.738, 7.829], [4.943, 3.433, 7.942], [8.331, 0.177, 13.94], [8.811, 6.591, 8.162], [9.366, 3.856, 6.889], [3.839, 0.305, 6.587], [3.855, 8.204, 11.195], [5.399, 0.698, 6.984], [1.579, 3.19, 12.1], [8.29, 4.16, 13.166], [5.674, 4.831, 14.73], [2.141, 7.495, 13.102], [0.893, 6.65, 12.475], [8.676, 3.4, 11.774], [5.242, 8.067, 9.042], [7.544, 3.417, 10.644], [8.332, 2.39, 16.902], [3.756, 8.474, 9.613], [8.5, 3.417, 5.499], [6.584, 8.789, 8.419], [3.527, 1.79, 13.095], [3.253, 4.213, 19.911], [1.533, 9.385, 7.438], [3.312, 3.668, 7.732], [7.314, 9.8, 9.468], [6.509, 8.833, 14.362], [0.505, 9.265, 9.831], [5.182, 1.82, 8.174], [9.681, 0.878, 13.21], [9.161, 1.9, 12.076], [2.683, 3.151, 13.256], [1.046, 8.33, 8.617], [0.368, 10.368, 12.58], [8.483, 9.619, 23.966], [4.985, 0.554, 25.494], [1.464, 9.476, 21.772], [10.246, 8.047, 21.354], [8.434, 3.731, 21.796], [5.322, 0.081, 20.261], [1.86, 8.183, 17.364], [6.365, 3.688, 19.563], [10.283, 3.011, 21.34], [10.23, 5.487, 23.685], [1.478, 4.368, 23.97], [3.233, 0.231, 23.682], [3.231, 5.478, 23.676], [5.041, 5.716, 17.881], [10.233, 0.236, 23.674], [4.933, 6.899, 21.451], [4.993, 5.436, 20.027], [6.733, 6.954, 25.067], [1.481, 0.553, 25.495], [5.853, 3.195, 16.923], [6.924, 7.821, 21.393], [1.478, 2.995, 25.445], [1.462, 4.227, 21.795], [5.103, 9.333, 21.863], [4.978, 2.996, 25.449], [6.956, 2.005, 18.234], [3.23, 2.952, 23.488], [1.573, 6.927, 21.369], [1.553, 5.462, 19.948], [8.48, 5.807, 25.501], [8.191, 0.136, 18.23], [1.685, 1.723, 21.251], [8.764, 6.68, 21.247], [1.343, 0.614, 18.407], [10.231, 8.21, 23.488], [6.732, 8.208, 23.484], [6.619, 2.862, 21.37], [10.232, 6.957, 25.073], [4.982, 5.805, 25.49], [0.522, 3.195, 16.911], [10.233, 2.96, 23.487], [10.23, 6.266, 16.386], [3.233, 6.952, 25.063], [3.232, 8.204, 23.48], [10.233, 1.703, 25.068], [6.734, 0.235, 23.677], [6.733, 1.701, 25.072], [3.23, 2.944, 21.439], [8.482, 9.146, 21.87], [8.483, 0.553, 25.494], [1.482, 9.618, 23.966], [3.232, 1.701, 25.073], [8.708, 5.818, 19.305], [5.337, 0.759, 18.349], [8.481, 8.248, 25.44], [3.285, 8.169, 21.246], [4.981, 8.246, 25.438], [8.484, 2.995, 25.442], [4.981, 4.364, 23.97], [6.733, 5.483, 23.678], [8.482, 4.37, 23.972], [6.821, 6.291, 19.926], [3.343, 6.842, 19.469], [6.649, 9.122, 16.998], [1.484, 8.247, 25.439], [4.983, 9.618, 23.966], [5.024, 4.209, 21.82], [3.306, 6.813, 17.309], [1.484, 5.806, 25.496], [3.332, 5.539, 15.628], [6.727, 2.956, 23.491], [10.386, 9.22, 19.737], [2.03, 5.277, 17.852], [9.959, 0.925, 16.678], [4.491, 8.13, 16.253], [5.575, 0.717, 14.352], [3.022, 0.514, 15.289], [6.279, 4.941, 16.673], [9.881, 4.147, 14.905], [10.217, 4.355, 19.829], [8.524, 7.793, 18.329], [9.868, 9.106, 16.331], [3.377, 10.463, 17.343], [7.912, 5.033, 17.57], [4.753, 1.666, 21.365], [7.213, 6.429, 13.022], [0.148, 5.785, 13.581], [3.429, 9.717, 19.882], [2.224, 3.727, 16.629], [9.885, 1.332, 20.364], [10.44, 7.739, 17.347], [0.902, 0.243, 20.142], [3.194, 2.48, 17.386], [0.069, 6.749, 19.241], [6.799, 6.764, 15.78], [7.054, 1.279, 20.307]]}, "structure_after_r2SCAN": {"cell_angstrom": [10.5, 10.5, 31.0], "elements": "O O Si O Si Si Si O O O O Si O O O O O O O Si O Si O Si O Si Si O O Si O Si O O O O O Si O O Si O Si Si O O Si O O O O Si Si O O O Si O Si O O O O O O O O Si O Si Si O Hf O O Hf O Hf O O Hf O Hf O O O O O Hf Hf O O Hf O O O O Hf O O Hf O O O O O O O Hf Hf O O O O Hf O Hf O Hf Hf O O Hf Hf Hf O O Hf O O Hf O Hf O O O O Hf O Hf O O O O O La O O O Nb La O O O La O O La O O Nb O Nb Nb O O O O", "tags": "011100011011011010010101011011011011110001000101111110110001100010011101221111111222212112211211212112111122122121222221122211212222211122112121111111111111111111111111", "positions_angstrom": [[1.367, 3.552, 9.53], [1.655, 5.751, 11.28], [6.948, 4.722, 10.082], [4.143, 4.384, 12.995], [2.68, 0.043, 7.735], [1.785, 3.06, 8.034], [7.221, 2.867, 6.419], [7.797, 8.997, 19.419], [8.977, 9.843, 11.336], [1.906, 1.447, 7.967], [7.192, 7.974, 11.396], [3.756, 8.029, 12.758], [5.672, 4.278, 9.122], [4.011, 9.491, 13.361], [4.844, 6.946, 13.347], [3.459, 10.0, 9.081], [2.4, 3.471, 14.59], [0.466, 3.497, 7.109], [2.461, 7.602, 9.06], [4.112, 0.471, 13.971], [6.526, 1.433, 6.018], [7.061, 8.13, 15.621], [8.234, 2.994, 7.771], [7.449, 9.479, 11.035], [9.153, 5.465, 7.041], [4.81, 5.456, 13.993], [7.013, 10.412, 13.63], [6.089, 9.77, 7.252], [6.612, 10.455, 12.067], [8.709, 9.14, 18.029], [8.081, 5.749, 9.359], [10.46, 9.29, 11.354], [10.05, 4.342, 11.161], [5.876, 3.805, 6.632], [10.715, 1.746, 14.268], [10.479, 7.75, 11.894], [6.492, 5.423, 11.438], [1.139, 4.237, 10.957], [10.291, 7.312, 8.354], [7.688, 7.738, 7.829], [4.943, 3.433, 7.942], [8.509, 0.496, 13.87], [8.811, 6.591, 8.162], [9.366, 3.856, 6.889], [3.839, 0.305, 6.587], [3.824, 8.258, 11.184], [5.399, 0.698, 6.984], [1.889, 3.271, 12.032], [8.632, 3.935, 13.267], [6.274, 4.994, 14.507], [2.296, 7.469, 13.173], [1.049, 6.66, 12.509], [8.893, 3.352, 11.768], [5.242, 8.067, 9.042], [7.728, 3.38, 10.646], [9.571, 2.424, 16.766], [3.756, 8.474, 9.613], [8.5, 3.417, 5.499], [6.584, 8.789, 8.419], [3.769, 1.732, 13.023], [4.41, 4.187, 19.679], [1.533, 9.385, 7.438], [3.312, 3.668, 7.732], [7.314, 9.8, 9.468], [7.114, 8.864, 14.176], [0.505, 9.265, 9.831], [5.182, 1.82, 8.174], [9.934, 0.946, 13.111], [9.544, 1.876, 11.85], [3.056, 3.185, 13.125], [1.046, 8.33, 8.617], [0.5, 10.292, 12.539], [9.669, 9.557, 23.699], [6.171, 0.492, 25.226], [2.637, 9.457, 21.492], [11.39, 7.992, 21.032], [9.606, 3.679, 21.559], [6.488, 0.058, 19.991], [2.958, 8.206, 17.2], [7.567, 3.674, 19.291], [11.44, 2.98, 21.061], [11.417, 5.425, 23.418], [2.665, 4.306, 23.703], [4.419, 0.169, 23.415], [4.418, 5.416, 23.408], [6.037, 5.578, 17.598], [11.419, 0.174, 23.407], [6.114, 6.862, 21.193], [6.144, 5.402, 19.766], [7.919, 6.892, 24.8], [2.667, 0.491, 25.228], [7.075, 3.123, 16.533], [8.089, 7.779, 21.102], [2.664, 2.933, 25.177], [2.625, 4.182, 21.551], [6.274, 9.304, 21.599], [6.164, 2.934, 25.181], [8.143, 1.992, 17.97], [4.417, 2.89, 23.221], [2.737, 6.917, 21.174], [2.664, 5.436, 19.774], [9.666, 5.744, 25.234], [9.327, 0.108, 17.915], [2.864, 1.7, 20.979], [9.864, 6.641, 20.943], [2.602, 0.611, 18.187], [11.418, 8.148, 23.22], [7.918, 8.146, 23.217], [7.799, 2.829, 21.093], [11.419, 6.895, 24.806], [6.168, 5.743, 25.222], [1.525, 3.108, 16.996], [11.419, 2.898, 23.22], [11.299, 6.173, 16.43], [4.419, 6.889, 24.796], [4.418, 8.142, 23.212], [11.42, 1.641, 24.801], [7.92, 0.173, 23.41], [7.919, 1.639, 24.805], [4.406, 2.905, 21.177], [9.66, 9.099, 21.6], [9.67, 0.491, 25.227], [2.668, 9.556, 23.699], [4.419, 1.639, 24.805], [9.808, 5.792, 18.922], [6.48, 0.776, 18.098], [9.668, 8.186, 25.173], [4.459, 8.141, 20.971], [6.168, 8.184, 25.17], [9.67, 2.933, 25.175], [6.168, 4.301, 23.702], [7.919, 5.421, 23.411], [9.669, 4.308, 23.705], [7.945, 6.29, 19.574], [4.483, 6.812, 19.264], [7.746, 9.04, 16.746], [2.67, 8.185, 25.172], [6.17, 9.555, 23.699], [6.211, 4.178, 21.554], [4.295, 6.758, 17.135], [2.67, 5.744, 25.229], [3.983, 5.542, 15.441], [7.913, 2.894, 23.224], [11.554, 9.213, 19.426], [3.062, 5.239, 17.754], [11.224, 0.848, 16.402], [5.519, 8.061, 16.17], [5.731, 0.569, 14.454], [3.196, 0.504, 15.291], [7.2, 4.902, 16.293], [10.384, 4.061, 15.02], [11.327, 4.35, 19.597], [9.653, 7.793, 18.108], [10.948, 9.036, 16.071], [4.576, 10.483, 17.031], [8.889, 5.076, 17.183], [5.934, 1.644, 21.098], [7.986, 6.4, 12.755], [0.202, 5.834, 13.568], [4.627, 9.679, 19.587], [3.097, 3.755, 16.439], [11.065, 1.31, 20.092], [11.556, 7.765, 17.182], [2.088, 0.216, 19.885], [4.313, 2.548, 16.868], [1.181, 6.768, 19.119], [7.809, 6.732, 15.41], [8.235, 1.248, 20.044]]}, "run_times": ["melt and quench of 2 cells with the learned potential PET-MAD, 64 runs (168 atoms): 2,417 to 5,120 s each on 4 vCPUs (AMD EPYC, Intel Xeon).", "r²SCAN relaxation, 127 runs (168 atoms): 125 to 1,059 s each on 16 vCPUs (AMD EPYC, Intel Xeon).", "HSE06 single point, 4 runs (168 atoms): 414 to 1,059 s each on 16 vCPUs (AMD EPYC, Intel Xeon)."]}